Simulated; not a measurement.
{"formula": "VFe14Al", "space_group": "Cmmm", "property": "Bader charges", "method": {"name": "r²SCAN, with Bader's analysis of the density", "program": "our DFT code", "known_error": "In our tests on over 100 crystals, our DFT code's and VASP's mean charges of an element differed by 0.01 e in the median, and by about 0.3 e at most, in perchlorates, where our DFT code's match a calculation with all the electrons."}, "notes": ["Sites are numbered by element in the order of the structure's list, and are given only where an element's atoms differ by 0.05 e or more.", "A Bader charge is not an oxidation state: in a salt it's usually smaller, and in an alloy it also counts how the atoms share the space.", "Our own script averages the atoms' charges, and gives any maximum of the density on a bond between two like atoms of a non-metal or metalloid to those atoms.", "Electrons between the atoms, as in an electride, count as an atom's unless the density has a maximum there.", "The remaining notes are on the crystal's structure and ground state.", "r²SCAN puts the magnetic metals Cr, Fe and Co too low in energy beside many of their compounds, so one that has been made can seem unstable, most of all where that element is among its competing phases.", "r²SCAN can give a metal moments that are too large, or that the real one lacks, and can choose the wrong order."], "structure": {"cell": {"a": 5.844, "b": 8.076, "c": 8.076}, "sites": [["V", "2a", 0, 0, 0], ["Fe", "2c", 0.5, 0, 0.5], ["Fe", "2d", 0, 0, 0.5], ["Fe", "4e", 0.25, 0.25, 0], ["Fe", "4f", 0.25, 0.25, 0.5], ["Fe", "8n", 0, 0.254, 0.2489], ["Fe", "8o", 0.2456, 0, 0.2543], ["Al", "2b", 0.5, 0, 0]], "relaxed_in": "r²SCAN", "starting_structure": "a calculated one from the Alexandria database"}, "values": {"mean_charges_e": {"V": 0.84, "Fe": -0.15, "Al": 1.31}, "charges_of_unlike_sites_e": {"Fe1": 0.02, "Fe2": -0.02, "Fe3": -0.56, "Fe4": 0.02, "Fe5": -0.05, "Fe6": -0.23}, "mean_basin_volumes_Å3": {"V": 10.3, "Fe": 12.3, "Al": 7.8}}, "ground_state": {"method": "r²SCAN", "program": "our DFT code", "energy_above_hull_meV_per_atom": 16, "magnetic_order": "ferrimagnetic"}, "run_times": {"this_property": ["Our DFT code, r²SCAN single point with Bader charges (16 atoms, 1,152 k-points, spin-polarised): 2.8 min on 16 vCPUs (AMD EPYC)."]}}